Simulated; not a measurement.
{"formula": "CsTlGa2Cl8", "space_group": "R-3", "property": "band gap", "method": {"name": "HSE06, without phonons or spin–orbit coupling, but for the values that name the coupling", "program": "dft", "known_error": "In our tests on ten halides of Tl or Pb, HSE06 without spin–orbit coupling missed the measured gap by 0.3 eV on average, either way."}, "notes": ["HSE06's band edges were sought on its k-mesh, at points where the ground state's bands lie at or near their edges, and where its own levels pointed to a narrower gap. So a place that symmetry doesn't fix is usually taken from those bands, and is only rough.", "The change that spin–orbit coupling makes to the gap is from HSE06 made self-consistent with it.", "In our tests on five halides of Tl or Pb, HSE06's gap with the coupling was 0.4 to 1.0 eV narrower than the measured one.", "Coordinates of k are in the reciprocal axes of the conventional cell."], "structure": {"cell": {"a": 6.714, "c": 27.928}, "sites": [["Cs", "3a", 0, 0, 0], ["Tl", "3b", 0, 0, 0.5], ["Ga", "6c", 0, 0, 0.2564], ["Cl", "6c", 0, 0, 0.3345], ["Cl", "18f", -0.0005, 0.399, 0.4367]], "relaxed_in": "r²SCAN+rVV10", "starting_structure": "a calculated one from the Alexandria database"}, "values": {"band_gap_eV": 5.39, "gap_type": "indirect", "valence_top_at": "near k = (0.15, 0.11, 0.26)", "conduction_bottom_at": "zone-boundary point k = (0, 0, 1.5)", "least_direct_gap_eV": 5.44, "least_direct_gap_at": "zone-boundary point k = (0, 0, 1.5)", "band_gap_with_spin_orbit_eV": 5.23, "least_direct_gap_with_spin_orbit_eV": 5.28}, "ground_state": {"method": "r²SCAN+rVV10", "program": "dft", "energy_above_hull_meV_per_atom": 7, "band_gap_eV": 4.66, "band_gap_with_spin_orbit_eV": 4.51, "magnetic_order": "none"}, "run_times": {"this_property": ["HSE06 single point with band energies, 2 runs (12 atoms, 16 k-points, bands at 3 k-points): 19 to 21 s each on 16 vCPUs (Intel Xeon).", "HSE06+SOC single point with band energies (12 atoms, 16 k-points, bands at 3 k-points): 3.0 min on 16 vCPUs (Intel Xeon).", "Together these used 58 vCPU-minutes."]}}